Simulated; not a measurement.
{"material": "amorphous Al₀.₇Ti₀.₃O₁.₄₁N₀.₁₆ on GaN", "family": "amorphous insulators on GaN and silicon carbide", "design": {"channel": "GaN", "host": "Al", "guest": "Ti", "share": 0.3, "nitrogen": 0.1}, "what": "one periodic stack of amorphous Al₀.₇Ti₀.₃O₁.₄₁N₀.₁₆ and GaN(0001), with two interfaces", "formula": "Al35Ga120Ti15H18N129O78", "method": "Quenched from the melt with the learned potential PET-MAD, and partly relaxed in r²SCAN with the channel's inner planes held. The barriers use this stack's line-up, HSE06 edges for the channel, and dielectric-dependent PBE0 edges for the vibrating glass. The channel is two mirrored halves, whose backs are capped with hydrogen and face each other across a gap.", "check_against_measurements": {"summary": "Barriers for holes were compared with 18 photoemission values from three groups, mostly of simple oxides on GaN. A change of insulator within one group's values was 0.63 eV off, against 1.03 eV for predicting no change, but among the metal oxides alone it was hardly better than predicting no change. Barriers for electrons failed the same check (1.6 eV off, no better than no change), and oxynitrides, the interface's own dipole and the other properties are unchecked.", "properties": {"barrier for holes": {"bar": "missed, with an error in a change of 0.63 eV, where 0.5 was allowed and predicting no change gives 1.03", "least_change_taken_as_resolved": "0.65 eV"}}, "failed": {"barrier for electrons": "an error in a change of 1.63 eV, against a bar of 0.50 and 1.60 for predicting no change"}}, "known_limit": "Against 12 measured cases on GaN and SiC, ten of this method's conduction edges were within about 0.8 eV, as often high as low. MgO's was about 3 eV too low, and that of an oxide of Al and Ti 1.5 eV too high. So a change in the barrier for electrons between insulators was no better than predicting none.", "caveats": ["By our own rule, a cell is partly crystallised if its cations' strongest Bragg peak is over half a perfect crystal's. Glassy ones have 0.15 to 0.4 of it, and some lie between.", "The hybrid's gaps of these glasses can miss those of real films by about 2 eV either way. Silica's is 9.9 eV against a measured 8.9 (Afanas'ev and Stesmans, 2000), and MgO's barriers on GaN are 2.3 eV for holes and 0.1 for electrons, against a measured 1.2 and 2.8 (Supardan and colleagues, 2019)."], "why_null": "On GaN, this method put the conduction edge about 3 eV too low for MgO, and 1.5 eV too high for an oxide of Al and Ti, so it gives no barrier for electrons for insulators like those.", "against_photoemission": "This very pair wasn't compared. In the check's Al₀.₆₄Ti₀.₃₆O₁.₆₈ on GaN, the insulator's conduction edge over the channel's valence edge is 1.55 eV above one group's measured value, and the barrier for holes is 0.66 eV above one group's measured value. Nitrogen moves the valence edge, and this design may miss by another amount.", "quench_ps": 13.8, "partly_crystallised": false, "strongest_bragg_peak_of_the_cations": 0.194, "barriers_ev": {"electrons": null, "holes": 1.079}, "r2scan_gap_at_one_k_point_ev": 2.036, "largest_force_left_ev_angstrom": 0.127, "structure_from_learned_potential": {"lattice_angstrom": [[9.567, 5.524, 0.0], [-9.567, 5.524, 0.0], [0.0, 0.0, 45.639]], "sites_fractional": [["Ga", 0.9995, 0.4929, 0.6169], ["Ga", 0.1701, 0.8312, 0.6135], ["Ga", 0.0047, 1.0, 0.6159], ["Ga", 0.1697, 0.3282, 0.6124], ["Ga", 0.3281, 0.6559, 0.6141], ["Ga", 0.3393, 0.1612, 0.614], ["Ga", 0.5049, 0.4993, 0.6134], ["Ga", 0.6723, 0.8335, 0.6131], ["Ga", 0.5063, 0.9959, 0.6157], ["Ga", 0.6741, 0.3302, 0.6171], ["Ga", 0.8386, 0.6673, 0.6132], ["Ga", 0.8367, 0.1636, 0.6142], ["N", 0.1642, 0.6611, 0.6013], ["N", 0.3399, 0.9946, 0.6005], ["N", 0.1709, 0.162, 0.6], ["N", 0.3368, 0.4949, 0.5995], ["N", 0.499, 0.8253, 0.6017], ["N", 0.5068, 0.3321, 0.6019], ["N", 0.671, 0.666, 0.5999], ["N", 0.8394, 0.999, 0.5999], ["N", 0.6684, 0.1609, 0.6006], ["N", 0.8384, 0.5003, 0.6013], ["N", 0.005, 0.8349, 0.6004], ["N", 0.0028, 0.3306, 0.6002], ["Ga", 0.1655, 0.6652, 0.5582], ["Ga", 0.3346, 0.9993, 0.5579], ["Ga", 0.1668, 0.1655, 0.5577], ["Ga", 0.3339, 0.4994, 0.5572], ["Ga", 0.4996, 0.8327, 0.5583], ["Ga", 0.5015, 0.3331, 0.5585], ["Ga", 0.6673, 0.6667, 0.5574], ["Ga", 0.8348, 0.0005, 0.5576], ["Ga", 0.6666, 0.1659, 0.5582], ["Ga", 0.8341, 0.4995, 0.5584], ["Ga", 0.0007, 0.8342, 0.5578], ["Ga", 0.0, 0.3333, 0.5578], ["N", 0.0, 0.5, 0.5438], ["N", 0.1667, 0.8333, 0.5438], ["N", 0.0, 0.0, 0.5438], ["N", 0.1667, 0.3333, 0.5438], ["N", 0.3333, 0.6667, 0.5438], ["N", 0.3333, 0.1667, 0.5438], ["N", 0.5, 0.5, 0.5438], ["N", 0.6667, 0.8333, 0.5438], ["N", 0.5, 0.0, 0.5438], ["N", 0.6667, 0.3333, 0.5438], ["N", 0.8333, 0.6667, 0.5438], ["N", 0.8333, 0.1667, 0.5438], ["Ga", 0.0, 0.5, 0.501], ["Ga", 0.1667, 0.8333, 0.501], ["Ga", 0.0, 0.0, 0.501], ["Ga", 0.1667, 0.3333, 0.501], ["Ga", 0.3333, 0.6667, 0.501], ["Ga", 0.3333, 0.1667, 0.501], ["Ga", 0.5, 0.5, 0.501], ["Ga", 0.6667, 0.8333, 0.501], ["Ga", 0.5, 0.0, 0.501], ["Ga", 0.6667, 0.3333, 0.501], ["Ga", 0.8333, 0.6667, 0.501], ["Ga", 0.8333, 0.1667, 0.501], ["N", 0.1667, 0.6667, 0.4869], ["N", 0.3333, 1.0, 0.4869], ["N", 0.1667, 0.1667, 0.4869], ["N", 0.3333, 0.5, 0.4869], ["N", 0.5, 0.8333, 0.4869], ["N", 0.5, 0.3333, 0.4869], ["N", 0.6667, 0.6667, 0.4869], ["N", 0.8333, 1.0, 0.4869], ["N", 0.6667, 0.1667, 0.4869], ["N", 0.8333, 0.5, 0.4869], ["N", 0.0, 0.8333, 0.4869], ["N", 1.0, 0.3333, 0.4869], ["Ga", 0.1667, 0.6667, 0.4441], ["Ga", 0.3333, 1.0, 0.4441], ["Ga", 0.1667, 0.1667, 0.4441], ["Ga", 0.3333, 0.5, 0.4441], ["Ga", 0.5, 0.8333, 0.4441], ["Ga", 0.5, 0.3333, 0.4441], ["Ga", 0.6667, 0.6667, 0.4441], ["Ga", 0.8333, 1.0, 0.4441], ["Ga", 0.6667, 0.1667, 0.4441], ["Ga", 0.8333, 0.5, 0.4441], ["Ga", 0.0, 0.8333, 0.4441], ["Ga", 1.0, 0.3333, 0.4441], ["N", 0.0, 0.5, 0.43], ["N", 0.1667, 0.8333, 0.43], ["N", 0.0, 0.0, 0.43], ["N", 0.1667, 0.3333, 0.43], ["N", 0.3333, 0.6667, 0.43], ["N", 0.3333, 0.1667, 0.43], ["N", 0.5, 0.5, 0.43], ["N", 0.6667, 0.8333, 0.43], ["N", 0.5, 0.0, 0.43], ["N", 0.6667, 0.3333, 0.43], ["N", 0.8333, 0.6667, 0.43], ["N", 0.8333, 0.1667, 0.43], ["Ga", 0.0, 0.5, 0.3871], ["Ga", 0.1667, 0.8333, 0.3871], ["Ga", 0.0, 0.0, 0.3871], ["Ga", 0.1667, 0.3333, 0.3871], ["Ga", 0.3333, 0.6667, 0.3871], ["Ga", 0.3333, 0.1667, 0.3871], ["Ga", 0.5, 0.5, 0.3871], ["Ga", 0.6667, 0.8333, 0.3871], ["Ga", 0.5, 0.0, 0.3871], ["Ga", 0.6667, 0.3333, 0.3871], ["Ga", 0.8333, 0.6667, 0.3871], ["Ga", 0.8333, 0.1667, 0.3871], ["N", 0.1667, 0.6667, 0.3731], ["N", 0.3333, 1.0, 0.3731], ["N", 0.1667, 0.1667, 0.3731], ["N", 0.3333, 0.5, 0.3731], ["N", 0.5, 0.8333, 0.3731], ["N", 0.5, 0.3333, 0.3731], ["N", 0.6667, 0.6667, 0.3731], ["N", 0.8333, 1.0, 0.3731], ["N", 0.6667, 0.1667, 0.3731], ["N", 0.8333, 0.5, 0.3731], ["N", 0.0, 0.8333, 0.3731], ["N", 1.0, 0.3333, 0.3731], ["H", 0.3333, 1.0, 0.3508], ["H", 0.1667, 0.1667, 0.3508], ["H", 0.3333, 0.5, 0.3508], ["H", 0.5, 0.8333, 0.3508], ["H", 0.6667, 0.6667, 0.3508], ["H", 0.6667, 0.1667, 0.3508], ["H", 0.8333, 0.5, 0.3508], ["H", 0.0, 0.8333, 0.3508], ["H", 1.0, 0.3333, 0.3508], ["Ga", 0.9956, 0.5095, 0.9985], ["Ga", 0.1689, 0.8416, 0.9995], ["Ga", 0.9951, 0.9997, 0.0011], ["Ga", 0.1617, 0.339, 0.0012], ["Ga", 0.3305, 0.6708, 0.001], ["Ga", 0.3289, 0.1699, 0.0028], ["Ga", 0.4885, 0.5005, 0.9966], ["Ga", 0.6643, 0.8349, 0.999], ["Ga", 0.4996, 0.0023, 0.0019], ["Ga", 0.6602, 0.3372, 0.0031], ["Ga", 0.8325, 0.6714, 0.9974], ["Ga", 0.831, 0.1704, 0.9982], ["N", 0.1642, 0.6714, 0.014], ["N", 0.3345, 0.0059, 0.0151], ["N", 0.1607, 0.17, 0.0147], ["N", 0.3292, 0.502, 0.0146], ["N", 0.5003, 0.8364, 0.0147], ["N", 0.4929, 0.3388, 0.0148], ["N", 0.6602, 0.6645, 0.0116], ["N", 0.8286, 0.0027, 0.0136], ["N", 0.6654, 0.1707, 0.0139], ["N", 0.829, 0.5047, 0.0145], ["N", 0.9977, 0.8347, 0.0143], ["N", 0.9949, 0.3399, 0.0129], ["Ga", 0.1661, 0.667, 0.0566], ["Ga", 0.3332, 0.0001, 0.0575], ["Ga", 0.1655, 0.167, 0.0573], ["Ga", 0.3338, 0.5001, 0.0569], ["Ga", 0.5005, 0.8333, 0.0571], ["Ga", 0.499, 0.3349, 0.0573], ["Ga", 0.6658, 0.6656, 0.0555], ["Ga", 0.8324, 0.0003, 0.0565], ["Ga", 0.6671, 0.1671, 0.0569], ["Ga", 0.8339, 0.5017, 0.0568], ["Ga", 0.9995, 0.8328, 0.0566], ["Ga", 0.9989, 0.3345, 0.0562], ["N", 0.0, 0.5, 0.0709], ["N", 0.1667, 0.8333, 0.0709], ["N", 0.0, 0.0, 0.0709], ["N", 0.1667, 0.3333, 0.0709], ["N", 0.3333, 0.6667, 0.0709], ["N", 0.3333, 0.1667, 0.0709], ["N", 0.5, 0.5, 0.0709], ["N", 0.6667, 0.8333, 0.0709], ["N", 0.5, 0.0, 0.0709], ["N", 0.6667, 0.3333, 0.0709], ["N", 0.8333, 0.6667, 0.0709], ["N", 0.8333, 0.1667, 0.0709], ["Ga", 0.0, 0.5, 0.1138], ["Ga", 0.1667, 0.8333, 0.1138], ["Ga", 0.0, 0.0, 0.1138], ["Ga", 0.1667, 0.3333, 0.1138], ["Ga", 0.3333, 0.6667, 0.1138], ["Ga", 0.3333, 0.1667, 0.1138], ["Ga", 0.5, 0.5, 0.1138], ["Ga", 0.6667, 0.8333, 0.1138], ["Ga", 0.5, 0.0, 0.1138], ["Ga", 0.6667, 0.3333, 0.1138], ["Ga", 0.8333, 0.6667, 0.1138], ["Ga", 0.8333, 0.1667, 0.1138], ["N", 0.1667, 0.6667, 0.1278], ["N", 0.3333, 1.0, 0.1278], ["N", 0.1667, 0.1667, 0.1278], ["N", 0.3333, 0.5, 0.1278], ["N", 0.5, 0.8333, 0.1278], ["N", 0.5, 0.3333, 0.1278], ["N", 0.6667, 0.6667, 0.1278], ["N", 0.8333, 1.0, 0.1278], ["N", 0.6667, 0.1667, 0.1278], ["N", 0.8333, 0.5, 0.1278], ["N", 0.0, 0.8333, 0.1278], ["N", 1.0, 0.3333, 0.1278], ["Ga", 0.1667, 0.6667, 0.1707], ["Ga", 0.3333, 1.0, 0.1707], ["Ga", 0.1667, 0.1667, 0.1707], ["Ga", 0.3333, 0.5, 0.1707], ["Ga", 0.5, 0.8333, 0.1707], ["Ga", 0.5, 0.3333, 0.1707], ["Ga", 0.6667, 0.6667, 0.1707], ["Ga", 0.8333, 1.0, 0.1707], ["Ga", 0.6667, 0.1667, 0.1707], ["Ga", 0.8333, 0.5, 0.1707], ["Ga", 0.0, 0.8333, 0.1707], ["Ga", 1.0, 0.3333, 0.1707], ["N", 0.0, 0.5, 0.1847], ["N", 0.1667, 0.8333, 0.1847], ["N", 0.0, 0.0, 0.1847], ["N", 0.1667, 0.3333, 0.1847], ["N", 0.3333, 0.6667, 0.1847], ["N", 0.3333, 0.1667, 0.1847], ["N", 0.5, 0.5, 0.1847], ["N", 0.6667, 0.8333, 0.1847], ["N", 0.5, 0.0, 0.1847], ["N", 0.6667, 0.3333, 0.1847], ["N", 0.8333, 0.6667, 0.1847], ["N", 0.8333, 0.1667, 0.1847], ["Ga", 0.0, 0.5, 0.2276], ["Ga", 0.1667, 0.8333, 0.2276], ["Ga", 0.0, 0.0, 0.2276], ["Ga", 0.1667, 0.3333, 0.2276], ["Ga", 0.3333, 0.6667, 0.2276], ["Ga", 0.3333, 0.1667, 0.2276], ["Ga", 0.5, 0.5, 0.2276], ["Ga", 0.6667, 0.8333, 0.2276], ["Ga", 0.5, 0.0, 0.2276], ["Ga", 0.6667, 0.3333, 0.2276], ["Ga", 0.8333, 0.6667, 0.2276], ["Ga", 0.8333, 0.1667, 0.2276], ["N", 0.1667, 0.6667, 0.2417], ["N", 0.3333, 1.0, 0.2417], ["N", 0.1667, 0.1667, 0.2417], ["N", 0.3333, 0.5, 0.2417], ["N", 0.5, 0.8333, 0.2417], ["N", 0.5, 0.3333, 0.2417], ["N", 0.6667, 0.6667, 0.2417], ["N", 0.8333, 1.0, 0.2417], ["N", 0.6667, 0.1667, 0.2417], ["N", 0.8333, 0.5, 0.2417], ["N", 0.0, 0.8333, 0.2417], ["N", 1.0, 0.3333, 0.2417], ["H", 0.3333, 1.0, 0.264], ["H", 0.1667, 0.1667, 0.264], ["H", 0.3333, 0.5, 0.264], ["H", 0.5, 0.8333, 0.264], ["H", 0.6667, 0.6667, 0.264], ["H", 0.6667, 0.1667, 0.264], ["H", 0.8333, 0.5, 0.264], ["H", 0.0, 0.8333, 0.264], ["H", 1.0, 0.3333, 0.264], ["Ti", 0.3537, 0.9874, 0.9389], ["Al", 0.0361, 0.3885, 0.7362], ["N", 0.2183, 0.947, 0.8117], ["Ti", 0.029, 0.8522, 0.6766], ["O", 0.9593, 0.4487, 0.8619], ["O", 0.4989, 0.972, 0.657], ["Al", 0.7817, 0.13, 0.7319], ["Al", 0.1916, 0.1674, 0.6679], ["O", 0.8875, 0.344, 0.7561], ["O", 0.4817, 0.7157, 0.9083], ["O", 0.3328, 0.7097, 0.8591], ["O", 0.1105, 0.1285, 0.8018], ["O", 0.7366, 0.2388, 0.7075], ["Ti", 0.3446, 0.9597, 0.6815], ["Al", 0.4714, 0.2173, 0.8444], ["O", 0.4739, 0.0474, 0.8474], ["Al", 0.278, 0.0176, 0.7369], ["Ti", 0.486, 0.8068, 0.9404], ["O", 0.4915, 0.9819, 0.9608], ["O", 0.1903, 0.5305, 0.9104], ["O", 0.5238, 0.5443, 0.6539], ["Al", 0.4887, 0.7051, 0.8699], ["Al", 0.6189, 0.494, 0.7394], ["O", 0.1735, 0.8093, 0.8664], ["N", 0.1911, 0.8671, 0.9587], ["O", 0.127, 0.3042, 0.7519], ["O", 0.227, 0.1304, 0.7554], ["O", 0.6398, 0.3635, 0.9636], ["O", 0.8261, 0.1809, 0.9583], ["O", 0.9661, 0.9232, 0.7531], ["O", 0.8814, 0.1049, 0.7614], ["O", 0.4641, 0.1821, 0.92], ["O", 0.7132, 0.3254, 0.6545], ["N", 0.0124, 0.0121, 0.6593], ["Al", 0.9609, 0.2886, 0.8546], ["O", 0.7421, 0.7351, 0.9042], ["Al", 0.1306, 0.4248, 0.6742], ["O", 0.6757, 0.5623, 0.7047], ["O", 0.4085, 0.0693, 0.7679], ["O", 0.9199, 0.6233, 0.7604], ["Al", 0.518, 0.6283, 0.7694], ["O", 0.658, 0.0191, 0.7995], ["Al", 0.4056, 0.5749, 0.6744], ["O", 0.9978, 0.4475, 0.6565], ["Ti", 0.8568, 0.7701, 0.7346], ["O", 0.3213, 0.1765, 0.8652], ["O", 0.5426, 0.706, 0.8041], ["Ti", 0.8256, 0.1465, 0.9201], ["Al", 0.9932, 0.9546, 0.8214], ["O", 0.8493, 0.0046, 0.9139], ["O", 0.1229, 0.5745, 0.7298], ["O", 0.4284, 0.1093, 0.7113], ["O", 0.1635, 0.8349, 0.6549], ["N", 0.8466, 0.6831, 0.9552], ["Al", 0.513, 0.9964, 0.779], ["O", 0.9651, 0.7172, 0.7082], ["O", 0.6549, 0.3647, 0.7498], ["Al", 0.304, 0.1187, 0.7908], ["Al", 0.0574, 0.6847, 0.7345], ["Al", 0.8421, 0.1274, 0.8025], ["O", 0.9468, 0.7837, 0.8118], ["O", 0.6069, 0.8767, 0.8545], ["Al", 0.9991, 0.4604, 0.9022], ["O", 0.1632, 0.3325, 0.9595], ["O", 0.6673, 0.8356, 0.9575], ["Al", 0.7895, 0.4942, 0.9445], ["Al", 0.5554, 0.8889, 0.6863], ["O", 0.5373, 0.5806, 0.8639], ["Al", 0.5906, 0.2004, 0.7294], ["Al", 0.0503, 0.1102, 0.7621], ["Ti", 0.2852, 0.3576, 0.7294], ["O", 0.9631, 0.2799, 0.8965], ["O", 0.2518, 0.2341, 0.7026], ["Al", 0.2848, 0.4975, 0.9407], ["O", 0.7289, 0.0017, 0.7022], ["Ti", 0.3227, 0.6525, 0.7984], ["O", 0.4275, 0.2537, 0.8108], ["Al", 0.2364, 0.7063, 0.8919], ["Al", 0.815, 0.4611, 0.8464], ["Al", 0.3122, 0.664, 0.7232], ["Ti", 0.3081, 0.8781, 0.8348], ["Al", 0.8191, 0.4399, 0.7723], ["O", 0.1774, 0.9593, 0.7017], ["N", 0.3687, 0.8328, 0.7031], ["O", 0.842, 0.1515, 0.6547], ["O", 0.3184, 0.1331, 0.6534], ["Ti", 0.6383, 0.2811, 0.9001], ["O", 0.9888, 0.2889, 0.8123], ["O", 0.278, 0.4727, 0.8065], ["O", 0.9911, 0.3122, 0.7007], ["N", 0.3796, 0.6678, 0.7597], ["Ti", 0.0011, 0.7824, 0.8782], ["O", 0.4531, 0.4554, 0.7511], ["Al", 0.6564, 0.8719, 0.8179], ["O", 0.624, 0.4506, 0.9149], ["O", 0.8039, 0.4443, 0.8091], ["Ti", 0.0846, 0.7764, 0.7925], ["O", 0.1574, 0.6732, 0.8069], ["O", 0.1819, 0.1932, 0.9127], ["O", 0.1771, 0.3133, 0.6533], ["O", 0.7928, 0.1532, 0.8445], ["O", 0.438, 0.4617, 0.9548], ["O", 0.845, 0.7023, 0.6538], ["O", 0.0049, 0.0161, 0.9609], ["O", 0.6151, 0.0704, 0.7475], ["Ti", 0.8264, 0.8399, 0.9338], ["O", 0.3203, 0.1814, 0.9616], ["Ti", 0.1587, 0.1457, 0.8757], ["Al", 0.8332, 0.296, 0.6739], ["O", 0.832, 0.6139, 0.8668], ["Al", 0.6307, 0.0476, 0.8609], ["O", 0.4102, 0.8566, 0.8036], ["N", 0.6393, 0.3309, 0.8625], ["O", 0.6974, 0.8561, 0.6535], ["O", 0.8354, 0.844, 0.6993], ["O", 0.12, 0.2668, 0.854], ["O", 0.0515, 0.6501, 0.9064], ["Al", 0.4831, 0.3315, 0.9426], ["Al", 0.8408, 0.0018, 0.6726], ["Al", 0.1537, 0.3044, 0.8156], ["O", 0.3539, 0.8587, 0.9136], ["O", 0.0296, 0.96, 0.8598], ["O", 0.6598, 0.1116, 0.8979], ["O", 0.8419, 0.9656, 0.8146], ["O", 0.1742, 0.8393, 0.7529], ["O", 0.5364, 0.7195, 0.6934], ["N", 0.3512, 0.6627, 0.9607], ["N", 0.2793, 0.4931, 0.7043], ["Al", 0.1554, 0.1689, 0.9498], ["O", 0.8206, 0.3935, 0.9166], ["O", 0.6877, 0.665, 0.7565], ["Ti", 0.6925, 0.681, 0.6761], ["Al", 0.6631, 0.574, 0.8847], ["Al", 0.0322, 0.7276, 0.9414], ["O", 0.9724, 0.5438, 0.9594], ["O", 0.0129, 0.8527, 0.9138], ["O", 0.2875, 0.596, 0.6527]]}, "structure_after_r2scan": {"lattice_angstrom": [[9.567, 5.524, 0.0], [-9.567, 5.524, 0.0], [0.0, 0.0, 45.639]], "sites_fractional": [["Ga", 0.9999, 0.493, 0.6166], ["Ga", 0.1709, 0.8313, 0.6137], ["Ga", 0.0052, 1.0, 0.616], ["Ga", 0.1702, 0.3287, 0.6124], ["Ga", 0.3287, 0.656, 0.6141], ["Ga", 0.34, 0.162, 0.6142], ["Ga", 0.5054, 0.4996, 0.6133], ["Ga", 0.6722, 0.8335, 0.6132], ["Ga", 0.5063, 0.9959, 0.6158], ["Ga", 0.6748, 0.3298, 0.6174], ["Ga", 0.8391, 0.6672, 0.6133], ["Ga", 0.8371, 0.1635, 0.6144], ["N", 0.165, 0.6614, 0.6013], ["N", 0.3404, 0.995, 0.6007], ["N", 0.1714, 0.1624, 0.6], ["N", 0.3374, 0.4951, 0.5994], ["N", 0.4994, 0.8256, 0.6017], ["N", 0.5078, 0.3324, 0.602], ["N", 0.6718, 0.6665, 0.6], ["N", 0.8396, 0.9988, 0.6002], ["N", 0.6689, 0.1607, 0.6008], ["N", 0.8386, 0.5001, 0.6013], ["N", 0.0059, 0.835, 0.6006], ["N", 0.0032, 0.3305, 0.6002], ["Ga", 0.1656, 0.6654, 0.5582], ["Ga", 0.3347, 0.9994, 0.5579], ["Ga", 0.1668, 0.1656, 0.5577], ["Ga", 0.3339, 0.4994, 0.5572], ["Ga", 0.4996, 0.8328, 0.5583], ["Ga", 0.5017, 0.3332, 0.5586], ["Ga", 0.6674, 0.6669, 0.5574], ["Ga", 0.835, 0.0007, 0.5577], ["Ga", 0.6667, 0.1659, 0.5583], ["Ga", 0.8341, 0.4996, 0.5585], ["Ga", 0.0008, 0.8343, 0.5579], ["Ga", 1.0, 0.3332, 0.5578], ["N", 0.0, 0.5, 0.5438], ["N", 0.1667, 0.8333, 0.5438], ["N", 0.0, 0.0, 0.5438], ["N", 0.1667, 0.3333, 0.5438], ["N", 0.3333, 0.6667, 0.5438], ["N", 0.3333, 0.1667, 0.5438], ["N", 0.5, 0.5, 0.5438], ["N", 0.6667, 0.8333, 0.5438], ["N", 0.5, 0.0, 0.5438], ["N", 0.6667, 0.3333, 0.5438], ["N", 0.8333, 0.6667, 0.5438], ["N", 0.8333, 0.1667, 0.5438], ["Ga", 0.0, 0.5, 0.501], ["Ga", 0.1667, 0.8333, 0.501], ["Ga", 0.0, 0.0, 0.501], ["Ga", 0.1667, 0.3333, 0.501], ["Ga", 0.3333, 0.6667, 0.501], ["Ga", 0.3333, 0.1667, 0.501], ["Ga", 0.5, 0.5, 0.501], ["Ga", 0.6667, 0.8333, 0.501], ["Ga", 0.5, 0.0, 0.501], ["Ga", 0.6667, 0.3333, 0.501], ["Ga", 0.8333, 0.6667, 0.501], ["Ga", 0.8333, 0.1667, 0.501], ["N", 0.1667, 0.6667, 0.4869], ["N", 0.3333, 1.0, 0.4869], ["N", 0.1667, 0.1667, 0.4869], ["N", 0.3333, 0.5, 0.4869], ["N", 0.5, 0.8333, 0.4869], ["N", 0.5, 0.3333, 0.4869], ["N", 0.6667, 0.6667, 0.4869], ["N", 0.8333, 1.0, 0.4869], ["N", 0.6667, 0.1667, 0.4869], ["N", 0.8333, 0.5, 0.4869], ["N", 0.0, 0.8333, 0.4869], ["N", 1.0, 0.3333, 0.4869], ["Ga", 0.1667, 0.6667, 0.4441], ["Ga", 0.3333, 1.0, 0.4441], ["Ga", 0.1667, 0.1667, 0.4441], ["Ga", 0.3333, 0.5, 0.4441], ["Ga", 0.5, 0.8333, 0.4441], ["Ga", 0.5, 0.3333, 0.4441], ["Ga", 0.6667, 0.6667, 0.4441], ["Ga", 0.8333, 1.0, 0.4441], ["Ga", 0.6667, 0.1667, 0.4441], ["Ga", 0.8333, 0.5, 0.4441], ["Ga", 0.0, 0.8333, 0.4441], ["Ga", 1.0, 0.3333, 0.4441], ["N", 0.0, 0.5, 0.43], ["N", 0.1667, 0.8333, 0.43], ["N", 0.0, 0.0, 0.43], ["N", 0.1667, 0.3333, 0.43], ["N", 0.3333, 0.6667, 0.43], ["N", 0.3333, 0.1667, 0.43], ["N", 0.5, 0.5, 0.43], ["N", 0.6667, 0.8333, 0.43], ["N", 0.5, 0.0, 0.43], ["N", 0.6667, 0.3333, 0.43], ["N", 0.8333, 0.6667, 0.43], ["N", 0.8333, 0.1667, 0.43], ["Ga", 0.0, 0.5, 0.3871], ["Ga", 0.1667, 0.8333, 0.3871], ["Ga", 0.0, 0.0, 0.3871], ["Ga", 0.1667, 0.3333, 0.3871], ["Ga", 0.3333, 0.6667, 0.3871], ["Ga", 0.3333, 0.1667, 0.3871], ["Ga", 0.5, 0.5, 0.3871], ["Ga", 0.6667, 0.8333, 0.3871], ["Ga", 0.5, 0.0, 0.3871], ["Ga", 0.6667, 0.3333, 0.3871], ["Ga", 0.8333, 0.6667, 0.3871], ["Ga", 0.8333, 0.1667, 0.3871], ["N", 0.1667, 0.6667, 0.3731], ["N", 0.3333, 1.0, 0.3731], ["N", 0.1667, 0.1667, 0.3731], ["N", 0.3333, 0.5, 0.3731], ["N", 0.5, 0.8333, 0.3731], ["N", 0.5, 0.3333, 0.3731], ["N", 0.6667, 0.6667, 0.3731], ["N", 0.8333, 1.0, 0.3731], ["N", 0.6667, 0.1667, 0.3731], ["N", 0.8333, 0.5, 0.3731], ["N", 0.0, 0.8333, 0.3731], ["N", 1.0, 0.3333, 0.3731], ["H", 0.3333, 1.0, 0.3508], ["H", 0.1667, 0.1667, 0.3508], ["H", 0.3333, 0.5, 0.3508], ["H", 0.5, 0.8333, 0.3508], ["H", 0.6667, 0.6667, 0.3508], ["H", 0.6667, 0.1667, 0.3508], ["H", 0.8333, 0.5, 0.3508], ["H", 0.0, 0.8333, 0.3508], ["H", 1.0, 0.3333, 0.3508], ["Ga", 0.9947, 0.509, 0.9986], ["Ga", 0.1684, 0.8412, 0.9996], ["Ga", 0.9946, 0.9993, 0.0012], ["Ga", 0.1612, 0.3386, 0.0012], ["Ga", 0.3302, 0.6701, 0.001], ["Ga", 0.3284, 0.1698, 0.0028], ["Ga", 0.4879, 0.4996, 0.9968], ["Ga", 0.6644, 0.8348, 0.9991], ["Ga", 0.4992, 0.0016, 0.0018], ["Ga", 0.6597, 0.3371, 0.0032], ["Ga", 0.8318, 0.6709, 0.9975], ["Ga", 0.8306, 0.1702, 0.9984], ["N", 0.1637, 0.671, 0.014], ["N", 0.3346, 0.0059, 0.0149], ["N", 0.1602, 0.1699, 0.0147], ["N", 0.329, 0.5015, 0.0146], ["N", 0.5003, 0.8361, 0.0146], ["N", 0.4924, 0.3385, 0.0149], ["N", 0.6599, 0.6645, 0.0118], ["N", 0.8285, 0.0026, 0.0137], ["N", 0.6648, 0.1703, 0.0138], ["N", 0.8285, 0.5042, 0.0146], ["N", 0.9976, 0.8347, 0.0143], ["N", 0.9946, 0.3396, 0.0129], ["Ga", 0.166, 0.6669, 0.0565], ["Ga", 0.3332, 0.0001, 0.0574], ["Ga", 0.1654, 0.167, 0.0573], ["Ga", 0.3337, 0.5001, 0.0569], ["Ga", 0.5005, 0.8333, 0.0571], ["Ga", 0.4989, 0.335, 0.0573], ["Ga", 0.6656, 0.6656, 0.0555], ["Ga", 0.8323, 0.0003, 0.0565], ["Ga", 0.6669, 0.167, 0.0568], ["Ga", 0.8338, 0.5018, 0.0568], ["Ga", 0.9994, 0.8327, 0.0566], ["Ga", 0.9989, 0.3346, 0.0562], ["N", 0.0, 0.5, 0.0709], ["N", 0.1667, 0.8333, 0.0709], ["N", 0.0, 0.0, 0.0709], ["N", 0.1667, 0.3333, 0.0709], ["N", 0.3333, 0.6667, 0.0709], ["N", 0.3333, 0.1667, 0.0709], ["N", 0.5, 0.5, 0.0709], ["N", 0.6667, 0.8333, 0.0709], ["N", 0.5, 0.0, 0.0709], ["N", 0.6667, 0.3333, 0.0709], ["N", 0.8333, 0.6667, 0.0709], ["N", 0.8333, 0.1667, 0.0709], ["Ga", 0.0, 0.5, 0.1138], ["Ga", 0.1667, 0.8333, 0.1138], ["Ga", 0.0, 0.0, 0.1138], ["Ga", 0.1667, 0.3333, 0.1138], ["Ga", 0.3333, 0.6667, 0.1138], ["Ga", 0.3333, 0.1667, 0.1138], ["Ga", 0.5, 0.5, 0.1138], ["Ga", 0.6667, 0.8333, 0.1138], ["Ga", 0.5, 0.0, 0.1138], ["Ga", 0.6667, 0.3333, 0.1138], ["Ga", 0.8333, 0.6667, 0.1138], ["Ga", 0.8333, 0.1667, 0.1138], ["N", 0.1667, 0.6667, 0.1278], ["N", 0.3333, 1.0, 0.1278], ["N", 0.1667, 0.1667, 0.1278], ["N", 0.3333, 0.5, 0.1278], ["N", 0.5, 0.8333, 0.1278], ["N", 0.5, 0.3333, 0.1278], ["N", 0.6667, 0.6667, 0.1278], ["N", 0.8333, 1.0, 0.1278], ["N", 0.6667, 0.1667, 0.1278], ["N", 0.8333, 0.5, 0.1278], ["N", 0.0, 0.8333, 0.1278], ["N", 1.0, 0.3333, 0.1278], ["Ga", 0.1667, 0.6667, 0.1707], ["Ga", 0.3333, 1.0, 0.1707], ["Ga", 0.1667, 0.1667, 0.1707], ["Ga", 0.3333, 0.5, 0.1707], ["Ga", 0.5, 0.8333, 0.1707], ["Ga", 0.5, 0.3333, 0.1707], ["Ga", 0.6667, 0.6667, 0.1707], ["Ga", 0.8333, 1.0, 0.1707], ["Ga", 0.6667, 0.1667, 0.1707], ["Ga", 0.8333, 0.5, 0.1707], ["Ga", 0.0, 0.8333, 0.1707], ["Ga", 1.0, 0.3333, 0.1707], ["N", 0.0, 0.5, 0.1847], ["N", 0.1667, 0.8333, 0.1847], ["N", 0.0, 0.0, 0.1847], ["N", 0.1667, 0.3333, 0.1847], ["N", 0.3333, 0.6667, 0.1847], ["N", 0.3333, 0.1667, 0.1847], ["N", 0.5, 0.5, 0.1847], ["N", 0.6667, 0.8333, 0.1847], ["N", 0.5, 0.0, 0.1847], ["N", 0.6667, 0.3333, 0.1847], ["N", 0.8333, 0.6667, 0.1847], ["N", 0.8333, 0.1667, 0.1847], ["Ga", 0.0, 0.5, 0.2276], ["Ga", 0.1667, 0.8333, 0.2276], ["Ga", 0.0, 0.0, 0.2276], ["Ga", 0.1667, 0.3333, 0.2276], ["Ga", 0.3333, 0.6667, 0.2276], ["Ga", 0.3333, 0.1667, 0.2276], ["Ga", 0.5, 0.5, 0.2276], ["Ga", 0.6667, 0.8333, 0.2276], ["Ga", 0.5, 0.0, 0.2276], ["Ga", 0.6667, 0.3333, 0.2276], ["Ga", 0.8333, 0.6667, 0.2276], ["Ga", 0.8333, 0.1667, 0.2276], ["N", 0.1667, 0.6667, 0.2417], ["N", 0.3333, 1.0, 0.2417], ["N", 0.1667, 0.1667, 0.2417], ["N", 0.3333, 0.5, 0.2417], ["N", 0.5, 0.8333, 0.2417], ["N", 0.5, 0.3333, 0.2417], ["N", 0.6667, 0.6667, 0.2417], ["N", 0.8333, 1.0, 0.2417], ["N", 0.6667, 0.1667, 0.2417], ["N", 0.8333, 0.5, 0.2417], ["N", 0.0, 0.8333, 0.2417], ["N", 1.0, 0.3333, 0.2417], ["H", 0.3333, 1.0, 0.264], ["H", 0.1667, 0.1667, 0.264], ["H", 0.3333, 0.5, 0.264], ["H", 0.5, 0.8333, 0.264], ["H", 0.6667, 0.6667, 0.264], ["H", 0.6667, 0.1667, 0.264], ["H", 0.8333, 0.5, 0.264], ["H", 0.0, 0.8333, 0.264], ["H", 1.0, 0.3333, 0.264], ["Ti", 0.351, 0.9821, 0.9386], ["Al", 0.0342, 0.3894, 0.736], ["N", 0.2143, 0.9428, 0.8121], ["Ti", 0.0294, 0.8505, 0.6766], ["O", 0.9566, 0.4464, 0.8621], ["O", 0.4991, 0.971, 0.6572], ["Al", 0.7778, 0.1235, 0.7323], ["Al", 0.1914, 0.1687, 0.6678], ["O", 0.8897, 0.3477, 0.7567], ["O", 0.4787, 0.7112, 0.9086], ["O", 0.3281, 0.7049, 0.8595], ["O", 0.1053, 0.1243, 0.802], ["O", 0.7373, 0.2358, 0.708], ["Ti", 0.3455, 0.9577, 0.6819], ["Al", 0.4669, 0.2125, 0.8445], ["O", 0.4703, 0.0434, 0.8477], ["Al", 0.2775, 0.0164, 0.7372], ["Ti", 0.4854, 0.8035, 0.9406], ["O", 0.4895, 0.9783, 0.9607], ["O", 0.1871, 0.528, 0.9105], ["O", 0.5242, 0.5445, 0.6538], ["Al", 0.484, 0.7013, 0.8701], ["Al", 0.6173, 0.4921, 0.7392], ["O", 0.1687, 0.8047, 0.8665], ["N", 0.1901, 0.8648, 0.9587], ["O", 0.1248, 0.3035, 0.7512], ["O", 0.2234, 0.1263, 0.756], ["O", 0.6377, 0.3628, 0.9639], ["O", 0.8249, 0.1772, 0.9584], ["O", 0.9619, 0.9232, 0.7526], ["O", 0.879, 0.1039, 0.7617], ["O", 0.463, 0.1806, 0.9205], ["O", 0.7144, 0.3242, 0.6549], ["N", 0.0129, 0.0117, 0.6595], ["Al", 0.9584, 0.286, 0.8548], ["O", 0.7416, 0.7342, 0.9042], ["Al", 0.1319, 0.4279, 0.6739], ["O", 0.6741, 0.5603, 0.7045], ["O", 0.4053, 0.0647, 0.7684], ["O", 0.9168, 0.622, 0.76], ["Al", 0.516, 0.6242, 0.77], ["O", 0.6544, 0.0158, 0.8001], ["Al", 0.4063, 0.5745, 0.6744], ["O", 0.9989, 0.4497, 0.6562], ["Ti", 0.855, 0.7688, 0.7346], ["O", 0.3167, 0.1682, 0.8656], ["O", 0.5407, 0.7025, 0.8044], ["Ti", 0.8234, 0.1429, 0.9201], ["Al", 0.9885, 0.9505, 0.8215], ["O", 0.8518, 0.0038, 0.9135], ["O", 0.1236, 0.5756, 0.7301], ["O", 0.4282, 0.1088, 0.7118], ["O", 0.1648, 0.8349, 0.655], ["N", 0.846, 0.6832, 0.9553], ["Al", 0.5097, 0.9919, 0.7793], ["O", 0.9639, 0.7159, 0.708], ["O", 0.6538, 0.3635, 0.7499], ["Al", 0.3009, 0.1146, 0.7911], ["Al", 0.0557, 0.6841, 0.7345], ["Al", 0.8388, 0.1242, 0.8031], ["O", 0.941, 0.7803, 0.8109], ["O", 0.6025, 0.8735, 0.855], ["Al", 0.9955, 0.4569, 0.9025], ["O", 0.1624, 0.3321, 0.9596], ["O", 0.6667, 0.8341, 0.9577], ["Al", 0.7862, 0.4929, 0.9444], ["Al", 0.5579, 0.8867, 0.6854], ["O", 0.5335, 0.5775, 0.8646], ["Al", 0.5912, 0.1994, 0.7295], ["Al", 0.0483, 0.1098, 0.7624], ["Ti", 0.2834, 0.3574, 0.7291], ["O", 0.96, 0.2774, 0.8967], ["O", 0.248, 0.2309, 0.7029], ["Al", 0.2837, 0.496, 0.9406], ["O", 0.7289, 0.9987, 0.7024], ["Ti", 0.3183, 0.6492, 0.7981], ["O", 0.4215, 0.2504, 0.8114], ["Al", 0.2312, 0.7021, 0.892], ["Al", 0.8114, 0.4575, 0.8465], ["Al", 0.3127, 0.6636, 0.7235], ["Ti", 0.3052, 0.8751, 0.8354], ["Al", 0.8178, 0.4401, 0.7726], ["O", 0.1789, 0.9564, 0.7019], ["N", 0.3702, 0.8318, 0.7031], ["O", 0.8431, 0.1512, 0.6549], ["O", 0.319, 0.1364, 0.6534], ["Ti", 0.6358, 0.2768, 0.9005], ["O", 0.9864, 0.2851, 0.813], ["O", 0.2744, 0.4698, 0.8065], ["O", 0.9923, 0.3162, 0.7003], ["N", 0.3799, 0.666, 0.7598], ["Ti", 0.9963, 0.779, 0.8784], ["O", 0.4513, 0.4525, 0.7512], ["Al", 0.6525, 0.8682, 0.8183], ["O", 0.6234, 0.4498, 0.915], ["O", 0.8012, 0.4437, 0.8093], ["Ti", 0.0813, 0.7735, 0.7926], ["O", 0.153, 0.6677, 0.8064], ["O", 0.1808, 0.1911, 0.9127], ["O", 0.1783, 0.315, 0.6533], ["O", 0.7902, 0.1506, 0.8451], ["O", 0.4369, 0.4611, 0.9547], ["O", 0.8464, 0.7028, 0.6537], ["O", 0.004, 0.0147, 0.961], ["O", 0.6135, 0.0691, 0.7481], ["Ti", 0.8267, 0.8392, 0.9338], ["O", 0.3185, 0.1823, 0.9619], ["Ti", 0.1547, 0.1404, 0.8758], ["Al", 0.8351, 0.2959, 0.6743], ["O", 0.8274, 0.6101, 0.8669], ["Al", 0.6281, 0.0452, 0.8612], ["O", 0.4062, 0.8525, 0.804], ["N", 0.6367, 0.3236, 0.8626], ["O", 0.6954, 0.8565, 0.6538], ["O", 0.8352, 0.8418, 0.6989], ["O", 0.1183, 0.2636, 0.8544], ["O", 0.0474, 0.6469, 0.9066], ["Al", 0.4813, 0.3306, 0.9427], ["Al", 0.8414, 0.0013, 0.6726], ["Al", 0.1516, 0.3014, 0.8161], ["O", 0.3513, 0.8551, 0.9132], ["O", 0.0249, 0.9549, 0.8598], ["O", 0.6557, 0.1063, 0.8984], ["O", 0.8377, 0.9622, 0.8152], ["O", 0.1696, 0.8381, 0.7532], ["O", 0.5375, 0.7176, 0.6936], ["N", 0.3492, 0.6603, 0.9608], ["N", 0.2795, 0.4936, 0.7042], ["Al", 0.1535, 0.1681, 0.9496], ["O", 0.8176, 0.3911, 0.9169], ["O", 0.6852, 0.663, 0.7564], ["Ti", 0.6934, 0.6808, 0.6761], ["Al", 0.6609, 0.5731, 0.8852], ["Al", 0.0303, 0.7254, 0.9416], ["O", 0.9697, 0.5424, 0.9596], ["O", 0.0115, 0.8513, 0.9139], ["O", 0.2889, 0.5974, 0.6529]]}, "definitions": "The barrier for holes is the channel's valence edge less the insulator's, and that for electrons is the insulator's conduction edge less the channel's. By our own rule, the glass's valence edge passes over one filled level for every 20 anions, which in oxides usually puts it 0.2 to 0.7 eV under the highest, and with nitrogen can put it further. Its conduction edge passes over up to as many empty levels that are spread over fewer than ten atoms.", "run_times": ["r²SCAN and HSE06 on the channel's crystal (4 atoms): 11 s on 16 vCPUs (Intel Xeon).", "melt, quench and vibrations of the glass with PET-MAD, 6 runs (121 atoms): 2,040 to 2,513 s each on 4 vCPUs (AMD EPYC).", "r²SCAN relaxation of the glass in the DFT code, 6 runs (121 atoms): 172 to 491 s each on 16 vCPUs (AMD EPYC, Intel Xeon).", "levels of the glass in the DFT code, once with HSE06 and twice with dielectric-dependent PBE0, 6 runs (121 atoms): 249 to 931 s each on 16 vCPUs (AMD EPYC, Intel Xeon).", "melt and quench of the insulator on the channel with PET-MAD, 10 runs (305 atoms): 1,387 to 2,086 s each on 16 vCPUs (AMD EPYC, Intel Xeon).", "r²SCAN relaxation of the stack in the DFT code, 10 runs (395 atoms): 350 to 659 s each on 16 vCPUs (AMD EPYC, Intel Xeon)."]}